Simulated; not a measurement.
{"property": "adsorption energy", "adsorbate": "ClF3", "adsorbate_name": "chlorine trifluoride", "adsorbate_formula": "ClF3", "surface": "bare θ-TaN(0001), ending in Ta", "series": ["Adsorption of fluorinating gases on bare θ-TaN(0001), ending in Ta, changing the gas", "Adsorption of the compounds MF3 on bare θ-TaN(0001), ending in Ta, changing the central atom M"], "definition": "The energy of the slab with one adsorbate, less those of the relaxed clean slab and the free adsorbate, so that a negative one means binding. It has no zero-point, thermal or spin–orbit term.", "method": "Plane-wave PAW DFT, with a dipole correction and Gaussian smearing of 0.2 eV, extrapolated to none. r²SCAN+rVV10 relaxed the slabs at a cutoff of 570 eV with a shifted 2×2 mesh, and their energies are single points with a shifted 3×3 mesh. rev-vdW-DF2 and vdW-DF2 each relaxed the lowest structure and its references again, with no search of its own (so a looser form may be lower in it) and with the slab scaled to its own lattice, at 510 eV (570 for vdW-DF2). The free adsorbate is in a box, at Γ with 0.01 eV of smearing. The DFT code's cutoffs are the middle of a smooth edge, and its single points have its search for lower electronic states. The slab's runs have no spin.", "slab": "The slab was cut from the bulk crystal, with 7 atomic layers, and Ta outermost on both sides. The lowest 3 are held at the bulk's places. Its cell has 48 Ta and 36 N, and one adsorbate on one side, which is 1.12 per nm².", "search": "The learned potential PET-MAD with D3 and another learned potential proposed poses from 208 starts and 48 further moves. DFT took a few steps in 6 trials, and went on to relax 2. The search was for the whole molecule, and didn't look for its reactions, whose products may lie much lower. Starts were put in contact, so a barrier may lie between the gas and a structure here.", "known_errors": "Against 5 measured energies of small molecules on RuO₂, IrO₂ and TiN, r²SCAN+rVV10 failed our check. It missed them by 0.47 eV on average (41% of their mean), mostly binding too strongly. The other methods' errors in the energies were 31% in rev-vdW-DF2, 17% in vdW-DF2 and 36% in RPBE. None of those adsorbates split or took the slab's atoms. Against the RPA on its own structures, on Cu, Ru, Mo and TiN, r²SCAN+rVV10 bound molecules more strongly by 0.42 eV on average (44%, in 38 cases), and atoms and radicals by 0.45 eV (12%, in 17). rev-vdW-DF2 did so by 21% and 13%. In 70 random cases, two searches that were at least as thorough as this one differed by over 0.05 eV in five (by up to 1.2 eV, or about 50%), and in a sixth only one of them found a minimum with the molecule whole. So a lower structure is missed in a few per cent or more. In 25 cases, 1.3 to 2 times the area moved the energy by 0.02 eV on average (1%), and 0.19 at most. On ten metallic faces two more held layers moved CO's and O's energies by 0.06 eV on average (2%), and by 0.13 at most.", "notes": ["θ-TaN has the structure of WC, and isn't the usual hexagonal phase, ε. Barrier films are mostly cubic or amorphous.", "The energies here count from a higher, metastable form."], "outcome": "No start stayed whole when DFT relaxed it, even one that began with no bond to the surface, so there is no value for the whole adsorbate. The rest is for the lowest product of those starts or of the same at other sites, which needn't be the lowest that there is.", "energy_of_that_product_eV": {"r²SCAN+rVV10": -17.28, "rev-vdW-DF2": -15.67, "vdW-DF2": -15.7}, "agreement": "The 3 functionals agree on the sign. They span 1.61 eV, or 9% of r²SCAN+rVV10's value.", "in_r²SCAN+rVV10": {"geometry": {"about": "A bond here is a distance within 0.4 Å of the sum of two covalent radii, or 0.3 Å with H.", "binding": "It is split into Cl (bonded to the surface's Ta) and 3 × F (bonded to the surface's Ta). Within the adsorbate 3 Cl–F bonds opened.", "bonds_to_the_surface": {"adsorbate Cl (which had bonds to 3 F) to surface Ta (which had 3 N among its neighbours)": {"ang": [2.5, 2.52, 2.54], "bond_index_ICOBI": [0.43, 0.41, 0.4]}, "adsorbate F (which had bonds to 1 Cl) to surface Ta (which had 3 N among its neighbours)": {"ang": [2.17, 2.18, 2.18, 2.18, 2.18, 2.19, 2.21, 2.21, 2.22], "bond_index_ICOBI": [0.3, 0.3, 0.29, 0.29, 0.29, 0.28, 0.27, 0.27, 0.27]}}, "height_of_its_lowest_F_over_the_outermost_Ta_ang": 1.36, "largest_move_in_the_slab_but_for_H_ang": {"Ta": 0.07}, "shortest_distance_to_its_periodic_images_ang": 5.03}, "rVV10's_term_within_the_whole_eV": -0.45, "bader_charges_e": {"net_on_the_adsorbate's_atoms": -2.94, "at_its_closest_bonds_before_and_after": {"adsorbate Cl (which had bonds to 3 F)": [1.31, -0.65], "adsorbate F (which had bonds to 1 Cl)": [-0.47, -0.77], "surface Ta (which had 3 N among its neighbours)": [0.79, 0.98]}}, "dipole_of_the_free_adsorbate_debye": 0.57, "work_function_clean_and_covered_eV": [5.23, 4.69], "d_band_centre_of_the_clean_site_from_the_fermi_level_eV": {"Ta": 1.42}, "structure": {"about": "In Å, from the slab's nearest atom, with z along the outward normal.", "cell_ang": [[10.15, 0.0, 0.0], [-5.075, 8.79, 0.0], [0.0, 0.0, 30.0]], "adsorbate": ["Cl 0.79 4.44 1.85", "F 3.42 5.88 1.37", "F 3.43 2.94 1.38", "F 0.87 1.44 1.37"], "nearest_atoms_of_the_slab": ["Ta 0.00 0.00 0.00", "Ta 5.11 2.92 0.00", "Ta 2.54 4.42 0.02", "Ta 5.12 5.89 0.00", "Ta 2.57 1.42 0.00", "Ta -0.07 2.93 0.02", "Ta 2.54 7.38 0.00", "Ta -0.04 5.92 0.01", "N 0.84 1.46 -1.42", "N 3.38 2.93 -1.41", "N 3.38 5.87 -1.42", "N 0.84 4.40 -1.40", "Ta 2.54 -1.48 -0.01", "Ta 5.09 -0.02 0.00", "Ta -2.56 1.46 -0.01", "Ta -2.58 4.39 -0.01"]}}, "as_the_other_functionals_relaxed_it": {"rev-vdW-DF2": {"lattice_longer_by_percent": 0.3, "bond_from_its_Cl_to_Ta_ang": 2.5}, "vdW-DF2": {"lattice_longer_by_percent": 2.7, "bond_from_its_Cl_to_Ta_ang": 2.59}}, "orbital_levels_from_the_vacuum_eV": {"about": "An empty level within 1.2 eV of the vacuum is left out.", "r²SCAN+rVV10": {"free_adsorbate": {"highest_filled": -8.42, "lowest_empty": -4.98}}}, "runs_below": "They are those on the slab with its adsorbate, and any that ran out of memory. The references' had like inputs, and are left out with their warnings. The first steps were stopped after six on purpose, which the DFT code can call a failure.", "run_times": ["relaxations with a learned potential, and not DFT (88 atoms): 32 s on one shared H100.", "search for poses with the learned potential PET-MAD-S 1.6.0 and D3 (88 atoms): 620 s on 16 vCPUs (Intel Xeon).", "r²SCAN+rVV10 first steps from several poses in the DFT code, 2 runs (88 atoms): 456 to 1,856 s each on 8 vCPUs (Intel Xeon).", "r²SCAN+rVV10 relaxation, 2 runs (88 atoms): 394 to 996 s each on 8 vCPUs (AMD EPYC, Intel Xeon).", "run in the DFT code that needed more memory, 2 runs: 762 to 1,383 s each on 8 vCPUs (AMD EPYC, Intel Xeon).", "r²SCAN+rVV10 single point (88 atoms): 696 s on 16 vCPUs (AMD EPYC).", "rev-vdW-DF2 relaxation (88 atoms): 142 s on 8 vCPUs (AMD EPYC).", "rev-vdW-DF2 single point (88 atoms): 224 s on 8 vCPUs (Intel Xeon).", "vdW-DF2 relaxation (88 atoms): 296 s on 8 vCPUs (AMD EPYC).", "vdW-DF2 single point (88 atoms): 304 s on 8 vCPUs (Intel Xeon)."]}